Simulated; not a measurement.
{"series": "The slip by 1/2[1 1 0] on (0 0 1) in fcc crystals", "what_changes": "the crystal", "about": "These values are gathered from the members' own records, and the series may have further members that aren't given here. A pair of members is compared in the methods that have both. The methods disagree on it if two put it in opposite orders, each by more than any stated margin, and it's otherwise too close to tell if one is within that margin. Signs are counted likewise. A percentage is null where the mean size is within the margin. Agreement between methods doesn't show that they're right.", "quantities": [{"quantity": "the highest energy on the straight path, in mJ/m²", "methods_and_checks": [{"for": ["Al", "Cu", "Ru", "Rh", "Pd", "Ag", "Ir", "Pt", "Au", "Pb"], "about": "r²SCAN relaxed a member in our DFT code, with plane waves and PAW, and any other functional is a single point on that structure, scaled to its own volume but for HSE06 and TASK. The energy of slip hasn't been checked against measurements."}, {"for": ["Co", "Ni"], "about": "The energy of slip hasn't been checked against measurements."}], "members": [{"member": "Al", "r2SCAN": 480.0, "PBEsol": 395.0, "RPBE": 341.0, "LDA": 375.0}, {"member": "Co"}, {"member": "Ni"}, {"member": "Cu", "r2SCAN": 851.0, "PBEsol": 885.0, "RPBE": 690.0, "LDA": 925.0}, {"member": "Ru", "r2SCAN": 1290.0, "PBEsol": 1445.0, "RPBE": 1199.0, "LDA": 1477.0}, {"member": "Rh", "r2SCAN": 1065.0, "PBEsol": 1198.0, "RPBE": 973.0, "LDA": 1229.0}, {"member": "Pd", "r2SCAN": 687.0, "PBEsol": 828.0, "RPBE": 625.0, "LDA": 866.0}, {"member": "Ag", "r2SCAN": 440.0, "PBEsol": 531.0, "RPBE": 359.0, "LDA": 569.0, "r2SCAN in VASP": 438.0}, {"member": "Ir", "r2SCAN": 1152.0, "PBEsol": 1249.0, "RPBE": 1053.0, "LDA": 1263.0}, {"member": "Pt", "r2SCAN": 471.0, "PBEsol": 632.0, "RPBE": 474.0, "LDA": 639.0}, {"member": "Au", "r2SCAN": 249.0, "PBEsol": 358.0, "RPBE": 217.0, "LDA": 363.0}, {"member": "Pb", "r2SCAN": 145.0, "PBEsol": 207.0, "RPBE": 159.0, "LDA": 204.0}]}]}